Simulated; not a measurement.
{"formula": "Pd2ZrAl", "space_group": "Fm-3m", "property": "relaxed structure and ground state", "method": {"name": "PBEsol", "program": "dft", "in_general": "The crystal is relaxed with density functional theory in a plane-wave PAW code, using PBEsol, a GGA functional, with spin. DFT starts from a learned potential's guess (PET-MAD or PET-OMat) where that lies near the starting structure, and from the starting structure too where the guess goes far. A few collinear magnetic orders are tried wherever a moment survives, and the relaxation keeps the starting symmetry unless such an order lowers it. All this is at 0 K, for perfectly ordered crystals, without zero-point energy, spin–orbit coupling, a Hubbard U or long-range dispersion forces."}, "structure": {"cell": {"a": 6.384}, "sites": [["Pd", "8c", 0.25, 0.25, 0.25], ["Zr", "4a", 0, 0, 0], ["Al", "4b", 0.5, 0.5, 0.5]], "relaxed_in": "PBEsol", "starting_structure": "a calculated one from the Materials Project", "before_relaxation": {"space_group": "Fm-3m", "cell": {"a": 6.425}, "sites": [["Pd", "8c", 0.25, 0.25, 0.25], ["Zr", "4a", 0, 0, 0], ["Al", "4b", 0.5, 0.5, 0.5]]}}, "values": {"volume_Å3_per_atom": 16.26, "density_g_per_cm3": 8.45, "formation_energy_eV_per_atom": -0.824, "band_gap_eV": 0.0, "magnetic_order": "none"}, "notes_on_the_results": {"notes": ["Relaxed Pd₂ZrAl: space group Fm-3m, 4 atoms in the primitive cell, 16.26 Å³ per atom, 8.45 g/cm³", "Neighbours: Pd has 4 Al at 2.76 Å, 4 Zr at 2.76 Å and 6 Pd at 3.19 Å. Zr has 8 Pd at 2.76 Å and 6 Al at 3.19 Å. Al has 8 Pd at 2.76 Å and 6 Zr at 3.19 Å.", "Formation energy: −0.824 eV per atom, from fcc Pd (space group Fm-3m), hcp Zr (space group P6_3/mmc) and fcc Al (space group Fm-3m).", "Magnetism: no moments. No lower state came from starting with parallel or opposed spins.", "Band gap (PBEsol): none, so it is a metal. The density of states at the Fermi level, averaged over about 0.1 eV, is 0.68 per eV per atom."]}, "run_times": {"this_calculation": ["PBEsol single point, 7 runs: from 2 s (4 atoms, 8×8×8 k-mesh, light settings) to 19 s (8 atoms, 256 k-points, spin-polarised, light settings) on 4 vCPUs, summing to 52 s.", "PBEsol relaxation, 2 runs (4 atoms): 10 s (8×8×8 k-mesh, 5 steps) and 26 s (15×15×15 k-mesh, 4 steps) on 4 vCPUs (Intel Xeon).", "PBEsol single point with band energies (4 atoms, 9×9×9 k-mesh, bands at 132 k-points): 4 s on 4 vCPUs (AMD EPYC).", "Together these used 6.1 vCPU-minutes."]}}